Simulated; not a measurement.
{"formula": "Ba6Au2As", "space_group": "Pnnm", "property": "plasma frequency and Fermi velocity", "method": {"name": "r²SCAN", "program": "The DFT code and BoltzTraP2 26.3.1", "known_error": "In our tests on 28 metals, its plasma frequencies missed the measured ones by 13% in the median and were mostly too high, most of all in the magnets Fe and FeSn, at 1.7 and 2.6 times the measured."}, "notes": ["BoltzTraP2 interpolated the bands from 308 irreducible k-points. The sums over the Fermi surface are at 300 K, without spin–orbit coupling. The plasma frequency is Drude's, unscreened. All electrons are taken to have one mean free path λ, which isn't calculated. Correlations that make electrons heavier are left out."], "structure": {"cell": {"a": 7.777, "b": 8.265, "c": 13.979}, "sites": [["Ba", "4g", 0.2253, 0.1682, 0], ["Ba", "8h", 0.2356, 0.6662, 0.1642], ["Au", "4e", 0, 0, 0.176], ["As", "2c", 0, 0.5, 0]], "relaxed_in": "r²SCAN", "starting_structure": "a calculated one from the Alexandria database"}, "values": {"plasma_frequency_eV": 1.45, "rms_fermi_velocity_1e5_m_per_s": 2.22, "resistivity_times_mean_free_path_1e-16_ohm_m2": 57.0, "lowest_plasma_frequency_eV": 1.23, "highest_plasma_frequency_eV": 1.72, "resistivity_times_mean_free_path_along_best_axis_1e-16_ohm_m2": 44.2, "resistivity_times_mean_free_path_along_worst_axis_1e-16_ohm_m2": 70.4}, "ground_state": {"method": "r²SCAN", "program": "dft", "energy_above_hull_meV_per_atom": 55, "magnetic_order": "none"}, "notes_on_the_results": {"notes": ["The plasma frequency is 1.72 eV along a, 1.35 along c and 1.23 along b, with a root mean square of 1.45. On their own k-mesh, these sums have 0.81 states per eV and atom at the Fermi level.", "The resistivity times λ is 44.2 × 10⁻¹⁶ Ω m² along a, 63.3 along c and 70.4 along b, with a harmonic mean of 57.0."]}, "run_times": {"this_property": ["r²SCAN single point with band energies, 7 runs (18 atoms, 75 k-points): from 29 s (bands at 24 k-points) to 3.2 min (bands at 320 k-points) on 16 vCPUs (Intel Xeon), summing to 13 min.", "BoltzTraP2, band interpolation and Boltzmann transport, 4 runs (18 atoms, 10 bands): from 2 s (24 irreducible k-points) to 3 s (308 irreducible k-points) on 4 vCPUs (AMD EPYC), summing to 10 s.", "Together these used 3.5 vCPU-hours."]}}